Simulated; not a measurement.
{"material": "MoNi₄ on Si(110)", "family": "metallic compounds on silicon and germanium", "design": {"semiconductor": "Si", "face": "(110)", "contact": "MoNi4"}, "name": "MoNi₄ on Si(110)", "semiconductor": "Si", "semiconductor_face": "(110)", "contact": "MoNi4", "contact_structure": "relaxed from COD 1523776", "contact_space_group": "I4/m", "spin": "none, so any magnetic order is left out", "terminating_element": null, "segregated_element": null, "method": "Periodic cells of alternating semiconductor and contact, each with two interfaces and its own orientation of the contact, which takes the strain. The learned potential PET-MAD chose each cell's endings and arrangement. Our DFT code then relaxed all but the semiconductor's middle in r²SCAN (PAW, 480 eV). A barrier joins r²SCAN's Fermi level to the bulk's HSE06 band edges through the electrostatic potential in that middle, with spin–orbit coupling in the valence edge. It and the interface energy are means of the cell's two interfaces. The interface energy is against the bulk semiconductor and the strained contact, whose strain energy is the learned potential's, at the chemical potentials given, which are in the middle of any range that is left free, and against the pure element for any added atoms. That with no reservoir has each cell at the potentials that favour it least, of those that the two crystals allow. A relaxation has settled once its forces are under 0.12 eV/Å and the next step promises under 0.03 eV, or once they are under 0.35 eV/Å and two steps have gained under 0.03 eV.", "check_against_measurements": {"summary": "This method failed its comparison with measurements on such contacts. Against published barriers of 12 compound contacts on Si and Ge, half of them sputtered nitrides and most with one reading, it was 0.30 eV off (root mean square). The difference between two contacts was 0.36 eV off, which is worse than the 0.26 eV of predicting none, and had the right sign in only 7 of 18 pairs that differ by 0.2 eV or more. Three of the nitrides, including the worst miss, had an amorphous layer at the interface, which the calculation lacks, but it fails without them too. SiGe and interface energies are unchecked. So these values are this method's, and aren't known to be a real contact's.", "properties": {}}, "notes": ["every interface is clean and at 0 K; the search lets the outer 3 to 4 Å of each crystal mix, which for a reactive metal can take up most or all of the contact, as that may be only 11 Å thick", "the search is short and can miss the lowest arrangement, and the barriers have no image lowering or band bending", "the k-mesh is shifted to leave out the zone's centre, so states at a band's very edge aren't sampled; a negative barrier means that the Fermi level lies in the band, and its size is rough", "VASP supplied the band edges' small steps from the k-mesh to the true extrema, and the spin–orbit shift"], "caution": "Some of these results are doubtful; see the notes after them.", "electron_barrier_eV": 0.62, "hole_barrier_eV": 0.5, "hse06_band_gap_eV": 1.12, "interface_energy_J_per_m2": -1.42, "interface_energy_with_no_reservoir_J_per_m2": -1.39, "values_are": "means over the cells", "cells_without_a_result": 0, "barrier_standard_error_eV": 0.1, "barrier_standard_error_is": "from the 0.14 eV by which such a contact's cells usually scatter", "chemical_potentials_against_the_elements_eV": {"Si": 0.0, "Mo": -0.09, "Ni": -0.02}, "cells": [{"contact_face": "(110)", "contact_strains_percent": [3.0, -4.1], "area_angstrom2": 41.8, "formula": "Mo11Ni49Si61", "electron_barrier_eV": 0.52, "hole_barrier_eV": 0.6, "interface_energy_J_per_m2": -1.46, "rough_electron_barriers_at_the_semiconductors_upper_and_lower_faces_from_the_field_in_its_middle_eV": [0.63, 0.41], "k_mesh": [4, 4, 1], "largest_force_eV_per_angstrom": 0.104, "relaxation_settled": true, "thickest_mixed_layer_angstrom": 3.9, "contact_atoms": 60, "contact_atoms_over_3.6_angstrom_from_the_semiconductors": 26, "structure_from_the_learned_potential": {"lattice_angstrom": [[3.846, 5.44, 0.0], [-3.846, 5.44, 0.0], [0.303, 0.268, 42.742]], "species": ["Mo", "Mo", "Mo", "Ni", "Ni", "Ni", "Ni", "Ni", "Ni", "Ni", "Ni", "Ni", "Si", "Si", "Si", "Si", "Si", "Si", "Si", "Ni", "Mo", "Mo", "Ni", "Ni", "Si", "Si", "Si", "Si", "Si", "Si", "Si", "Si", "Si", "Si", "Si", "Si", "Si", "Si", "Si", "Si", "Si", "Si", "Si", "Si", "Si", "Si", "Si", "Si", "Si", "Si", "Si", "Si", "Si", "Si", "Si", "Si", "Si", "Si", "Si", "Si", "Si", "Si", "Si", "Si", "Si", "Si", "Si", "Si", "Si", "Si", "Ni", "Si", "Si", "Si", "Si", "Ni", "Ni", "Ni", "Ni", "Ni", "Si", "Si", "Ni", "Si", "Si", "Ni", "Ni", "Ni", "Ni", "Ni", "Ni", "Mo", "Mo", "Mo", "Ni", "Ni", "Ni", "Ni", "Ni", "Ni", "Ni", "Ni", "Ni", "Ni", "Ni", "Ni", "Mo", "Mo", "Mo", "Ni", "Ni", "Ni", "Ni", "Ni", "Ni", "Ni", "Ni", "Ni", "Ni", "Ni", "Ni"], "cartesian_positions_angstrom": [[0.646, 2.61, -17.217], [0.689, 6.183, -17.178], [0.757, 9.755, -17.012], [-1.637, 6.298, -16.463], [2.212, 4.338, -16.354], [2.177, 7.897, -16.239], [-0.34, 4.438, -15.64], [0.041, 0.715, -15.408], [-0.142, 7.86, -15.179], [1.456, 5.964, -14.658], [1.227, 2.876, -14.579], [-2.382, 4.197, -14.159], [-1.676, 6.329, -14.24], [2.992, 4.39, -14.177], [-0.979, 2.267, -14.073], [0.044, 4.501, -13.459], [0.409, 7.136, -13.006], [1.62, 2.567, -12.308], [0.425, 10.116, -12.142], [-1.826, 2.863, -11.981], [1.792, 5.111, -11.752], [-1.262, 5.714, -11.722], [-0.298, 8.28, -11.024], [0.071, 1.322, -10.904], [-0.01, 3.584, -10.832], [1.749, 7.233, -9.965], [-0.393, 10.245, -9.811], [-1.834, 7.129, -9.716], [0.128, 5.533, -9.549], [1.945, 8.18, -7.771], [0.028, 4.084, -7.69], [-0.0, 9.503, -7.632], [-1.911, 8.145, -7.612], [-1.92, 6.768, -5.732], [1.924, 6.826, -5.813], [-3.857, 5.462, -5.755], [0.013, 5.441, -5.763], [0.0, 9.519, -3.846], [0.0, 4.08, -3.846], [1.923, 2.72, -3.846], [-1.923, 2.72, -3.846], [-1.923, 6.8, -1.923], [1.923, 6.8, -1.923], [-3.846, 5.44, -1.923], [0.0, 5.44, -1.923], [0.0, 9.519, 0.0], [0.0, 4.08, 0.0], [-1.923, 8.159, 0.0], [-1.923, 2.72, 0.0], [-1.923, 6.8, 1.923], [1.923, 6.8, 1.923], [-3.846, 5.44, 1.923], [0.0, 5.44, 1.923], [0.0, 9.519, 3.846], [0.0, 4.08, 3.846], [-1.923, 8.159, 3.846], [-1.923, 2.72, 3.846], [-1.937, 6.795, 5.788], [1.932, 6.799, 5.759], [-3.855, 5.418, 5.792], [0.0, 5.455, 5.753], [-1.909, 2.735, 7.665], [0.002, 4.091, 7.663], [-0.015, 9.486, 7.731], [1.893, 2.716, 7.721], [0.072, 5.509, 9.519], [2.017, 6.813, 9.561], [-0.001, 10.794, 9.686], [-1.922, 6.76, 9.664], [-1.905, 2.766, 11.441], [-2.587, 4.956, 11.462], [-0.252, 4.622, 11.636], [-2.127, 7.286, 11.958], [3.262, 4.68, 12.651], [0.243, 6.912, 12.753], [-0.157, 2.793, 13.034], [1.144, 4.905, 13.395], [1.227, 8.885, 13.541], [-2.902, 6.097, 13.764], [-1.282, 8.244, 13.906], [2.549, 6.55, 14.337], [-0.95, 4.814, 14.5], [0.408, 6.602, 15.07], [0.629, 2.792, 15.232], [0.339, 9.942, 15.327], [1.974, 4.638, 15.808], [-1.737, 2.892, 15.814], [-1.829, 6.462, 15.965], [-0.324, 1.001, 16.624], [-0.323, 8.277, 16.731], [-0.29, 4.657, 16.739], [1.228, 6.474, 17.546], [1.236, 2.833, 17.677], [-2.586, 4.662, 17.68], [-1.077, 6.475, 18.38], [-1.103, 2.818, 18.331], [2.742, 4.667, 18.323], [0.404, 1.021, 19.179], [0.412, 8.281, 19.184], [0.408, 4.663, 19.171], [-1.901, 4.651, 20.006], [1.932, 6.463, 19.957], [1.948, 2.849, 20.007], [-0.406, 10.094, 20.783], [-0.41, 6.475, 20.769], [-0.414, 2.832, 20.745], [1.118, 8.275, 21.607], [1.104, 4.662, 21.573], [-2.737, 6.466, 21.593], [-1.216, 4.656, 22.395], [2.641, 6.453, 22.424], [-1.213, 8.295, 22.423], [0.32, 10.08, 23.268], [0.28, 6.483, 23.194], [0.275, 2.839, 23.177], [-2.007, 2.817, 24.032], [1.809, 4.659, 23.978], [-2.055, 6.482, 23.973], [-0.506, 8.311, 24.825], [-0.562, 4.673, 24.724], [-0.489, 0.974, 24.865]]}, "structure_relaxed_in_r2scan": {"lattice_angstrom": [[3.846, 5.44, 0.0], [-3.846, 5.44, 0.0], [0.31, 0.262, 42.755]], "species": ["Mo", "Mo", "Mo", "Ni", "Ni", "Ni", "Ni", "Ni", "Ni", "Ni", "Ni", "Ni", "Si", "Si", "Si", "Si", "Si", "Si", "Si", "Ni", "Mo", "Mo", "Ni", "Ni", "Si", "Si", "Si", "Si", "Si", "Si", "Si", "Si", "Si", "Si", "Si", "Si", "Si", "Si", "Si", "Si", "Si", "Si", "Si", "Si", "Si", "Si", "Si", "Si", "Si", "Si", "Si", "Si", "Si", "Si", "Si", "Si", "Si", "Si", "Si", "Si", "Si", "Si", "Si", "Si", "Si", "Si", "Si", "Si", "Si", "Si", "Ni", "Si", "Si", "Si", "Si", "Ni", "Ni", "Ni", "Ni", "Ni", "Si", "Si", "Ni", "Si", "Si", "Ni", "Ni", "Ni", "Ni", "Ni", "Ni", "Mo", "Mo", "Mo", "Ni", "Ni", "Ni", "Ni", "Ni", "Ni", "Ni", "Ni", "Ni", "Ni", "Ni", "Ni", "Mo", "Mo", "Mo", "Ni", "Ni", "Ni", "Ni", "Ni", "Ni", "Ni", "Ni", "Ni", "Ni", "Ni", "Ni"], "cartesian_positions_angstrom": [[0.643, 2.616, -17.22], [0.679, 6.2, -17.186], [0.727, 9.786, -17.066], [-1.642, 6.288, -16.45], [2.184, 4.369, -16.349], [2.169, 7.949, -16.254], [-0.306, 4.466, -15.592], [0.019, 0.746, -15.414], [-0.171, 7.894, -15.188], [1.459, 6.047, -14.661], [1.248, 2.87, -14.558], [-2.417, 4.228, -14.193], [-1.653, 6.333, -14.236], [2.966, 4.434, -14.185], [-0.963, 2.349, -14.109], [0.093, 4.525, -13.421], [0.385, 7.182, -13.017], [1.61, 2.557, -12.283], [0.418, 10.117, -12.144], [-1.816, 2.877, -11.997], [1.776, 5.142, -11.69], [-1.258, 5.719, -11.748], [-0.293, 8.275, -11.037], [0.088, 1.301, -10.875], [-0.012, 3.574, -10.822], [1.752, 7.23, -9.99], [-0.417, 10.21, -9.808], [-1.793, 7.104, -9.71], [0.099, 5.527, -9.536], [1.94, 8.15, -7.777], [0.029, 4.06, -7.688], [0.001, 9.487, -7.622], [-1.904, 8.123, -7.605], [-1.921, 6.762, -5.725], [1.92, 6.817, -5.806], [-3.857, 5.453, -5.749], [0.011, 5.425, -5.766], [0.0, 9.519, -3.846], [0.0, 4.08, -3.846], [1.923, 2.72, -3.846], [-1.923, 2.72, -3.846], [-1.923, 6.8, -1.923], [1.923, 6.8, -1.923], [-3.846, 5.44, -1.923], [0.0, 5.44, -1.923], [0.0, 9.519, 0.0], [0.0, 4.08, 0.0], [-1.923, 8.159, 0.0], [-1.923, 2.72, 0.0], [-1.923, 6.8, 1.923], [1.923, 6.8, 1.923], [-3.846, 5.44, 1.923], [0.0, 5.44, 1.923], [0.0, 9.519, 3.846], [0.0, 4.08, 3.846], [-1.923, 8.159, 3.846], [-1.923, 2.72, 3.846], [-1.933, 6.799, 5.784], [1.933, 6.798, 5.758], [-3.848, 5.422, 5.785], [0.002, 5.453, 5.75], [-1.904, 2.725, 7.66], [0.001, 4.093, 7.654], [-0.005, 9.48, 7.709], [1.896, 2.723, 7.705], [0.07, 5.512, 9.509], [2.022, 6.803, 9.562], [0.008, 10.775, 9.668], [-1.919, 6.776, 9.643], [-1.885, 2.76, 11.439], [-2.611, 4.941, 11.457], [-0.303, 4.608, 11.61], [-2.149, 7.277, 11.935], [3.248, 4.703, 12.653], [0.234, 6.93, 12.722], [-0.156, 2.78, 13.038], [1.114, 4.918, 13.352], [1.216, 8.861, 13.562], [-2.88, 6.082, 13.769], [-1.314, 8.241, 13.855], [2.535, 6.547, 14.325], [-0.938, 4.806, 14.493], [0.406, 6.632, 15.05], [0.623, 2.798, 15.229], [0.317, 9.934, 15.311], [1.974, 4.635, 15.799], [-1.732, 2.908, 15.81], [-1.811, 6.472, 15.962], [-0.323, 0.991, 16.578], [-0.312, 8.299, 16.741], [-0.282, 4.669, 16.721], [1.236, 6.484, 17.565], [1.241, 2.837, 17.69], [-2.576, 4.669, 17.696], [-1.073, 6.48, 18.369], [-1.094, 2.822, 18.307], [2.746, 4.678, 18.304], [0.411, 1.023, 19.162], [0.429, 8.287, 19.17], [0.426, 4.671, 19.16], [-1.9, 4.654, 20.012], [1.937, 6.471, 19.978], [1.957, 2.852, 20.014], [-0.394, 10.102, 20.781], [-0.401, 6.478, 20.776], [-0.4, 2.838, 20.751], [1.12, 8.278, 21.606], [1.111, 4.666, 21.584], [-2.734, 6.475, 21.597], [-1.216, 4.66, 22.408], [2.636, 6.46, 22.435], [-1.213, 8.297, 22.44], [0.311, 10.087, 23.249], [0.279, 6.485, 23.202], [0.276, 2.849, 23.18], [-2.024, 2.829, 24.038], [1.8, 4.665, 24.005], [-2.065, 6.48, 23.991], [-0.508, 8.319, 24.858], [-0.557, 4.669, 24.769], [-0.491, 0.994, 24.882]]}}, {"contact_face": "(110)", "contact_strains_percent": [5.0, -5.9], "area_angstrom2": 83.7, "formula": "Mo19Ni96Si112", "electron_barrier_eV": 0.71, "hole_barrier_eV": 0.4, "interface_energy_J_per_m2": -1.39, "rough_electron_barriers_at_the_semiconductors_upper_and_lower_faces_from_the_field_in_its_middle_eV": [0.82, 0.61], "depth_of_the_deepest_atom_whose_bonding_differs_from_the_bulks_angstrom": 3.6, "k_mesh": [4, 2, 1], "largest_force_eV_per_angstrom": 0.057, "relaxation_settled": true, "thickest_mixed_layer_angstrom": 3.8, "contact_atoms": 115, "contact_atoms_over_3.6_angstrom_from_the_semiconductors": 48, "structure_from_the_learned_potential": {"lattice_angstrom": [[3.846, 5.44, 0.0], [-11.539, 5.44, 0.0], [0.256, 1.98, 40.475]], "species": ["Mo", "Mo", "Mo", "Mo", "Mo", "Mo", "Ni", "Ni", "Ni", "Ni", "Ni", "Ni", "Ni", "Ni", "Ni", "Ni", "Ni", "Ni", "Si", "Si", "Si", "Ni", "Ni", "Si", "Si", "Si", "Si", "Si", "Ni", "Ni", "Ni", "Ni", "Ni", "Ni", "Ni", "Ni", "Ni", "Ni", "Si", "Si", "Si", "Si", "Si", "Si", "Si", "Si", "Ni", "Si", "Si", "Si", "Si", "Si", "Si", "Si", "Si", "Si", "Si", "Si", "Si", "Si", "Si", "Si", "Si", "Si", "Si", "Si", "Si", "Si", "Si", "Si", "Si", "Si", "Si", "Si", "Si", "Si", "Si", "Si", "Si", "Si", "Si", "Si", "Si", "Si", "Si", "Si", "Si", "Si", "Si", "Si", "Si", "Si", "Si", "Si", "Si", "Si", "Si", "Si", "Si", "Si", "Si", "Si", "Si", "Si", "Si", "Si", "Si", "Si", "Si", "Si", "Si", "Si", "Si", "Si", "Si", "Si", "Si", "Si", "Si", "Si", "Si", "Si", "Si", "Si", "Si", "Si", "Si", "Ni", "Si", "Si", "Mo", "Si", "Ni", "Si", "Si", "Si", "Si", "Ni", "Ni", "Si", "Ni", "Si", "Si", "Ni", "Ni", "Ni", "Ni", "Ni", "Ni", "Ni", "Si", "Si", "Si", "Si", "Si", "Ni", "Si", "Ni", "Ni", "Ni", "Ni", "Ni", "Ni", "Ni", "Ni", "Ni", "Ni", "Mo", "Mo", "Mo", "Mo", "Mo", "Mo", "Ni", "Ni", "Ni", "Ni", "Ni", "Ni", "Ni", "Ni", "Ni", "Ni", "Ni", "Ni", "Ni", "Ni", "Ni", "Ni", "Ni", "Ni", "Ni", "Ni", "Ni", "Ni", "Ni", "Ni", "Mo", "Mo", "Mo", "Mo", "Mo", "Mo", "Ni", "Ni", "Ni", "Ni", "Ni", "Ni", "Ni", "Ni", "Ni", "Ni", "Ni", "Ni", "Ni", "Ni", "Ni", "Ni", "Ni", "Ni", "Ni", "Ni", "Ni", "Ni", "Ni", "Ni"], "cartesian_positions_angstrom": [[-1.943, 1.672, -17.391], [-7.086, 8.935, -17.289], [-7.706, 4.441, -17.296], [-4.513, 5.254, -17.299], [-1.35, 6.228, -17.175], [1.22, 2.57, -17.149], [-2.478, 4.101, -16.561], [-8.254, 6.771, -16.406], [0.675, 4.957, -16.446], [-0.003, 0.442, -16.347], [-4.985, 7.776, -16.297], [-5.826, 3.168, -16.372], [-9.489, 4.635, -15.532], [-3.587, 2.079, -15.507], [-6.028, 5.623, -15.401], [-0.849, 2.722, -15.297], [2.64, 3.78, -15.322], [-3.387, 6.134, -15.237], [-6.882, 7.797, -14.932], [1.938, 6.118, -14.93], [-7.49, 3.951, -14.719], [-0.846, 5.242, -14.647], [-9.887, 6.967, -14.69], [-2.885, 4.009, -14.413], [-1.754, 7.512, -14.421], [-7.387, 10.54, -14.19], [0.738, 3.492, -13.852], [-4.808, 6.036, -13.462], [-7.325, 6.076, -13.271], [-5.756, 4.091, -12.989], [-3.861, 2.305, -12.903], [-0.133, 1.521, -12.961], [-7.87, 8.476, -12.986], [-9.405, 4.394, -12.923], [-3.781, 7.934, -12.895], [2.09, 5.076, -12.948], [-1.51, 3.606, -12.7], [-2.333, 5.903, -12.861], [-0.087, 5.307, -12.091], [-9.378, 6.726, -12.392], [-5.947, 7.722, -11.977], [-3.691, 4.329, -11.802], [-1.89, 7.748, -11.572], [-7.57, 4.447, -11.628], [-7.557, 10.275, -11.66], [-1.993, 1.644, -11.724], [1.343, 3.176, -11.526], [-5.766, 6.83, -9.738], [-3.851, 5.406, -9.662], [-9.644, 7.026, -9.781], [0.017, 5.341, -9.641], [-1.898, 6.741, -9.484], [-7.731, 5.546, -9.574], [0.094, 0.104, -9.449], [-1.934, 1.243, -9.45], [-5.729, 8.149, -7.752], [-3.871, 4.088, -7.706], [-5.789, 2.745, -7.649], [-7.702, 4.12, -7.697], [1.965, 2.757, -7.728], [-0.008, 4.025, -7.702], [-7.63, 9.507, -7.663], [-1.955, 2.732, -7.662], [-5.757, 6.804, -5.794], [-1.928, 6.798, -5.754], [-9.601, 6.822, -5.791], [-1.926, 1.346, -5.761], [-7.692, 5.452, -5.761], [-3.848, 5.438, -5.771], [-11.516, 5.45, -5.761], [-0.007, 5.428, -5.786], [-7.693, 4.08, -3.846], [-3.846, 4.08, -3.846], [-7.693, 9.519, -3.846], [0.0, 4.08, -3.846], [-5.77, 8.159, -3.846], [-5.77, 2.72, -3.846], [-9.616, 8.159, -3.846], [-1.923, 2.72, -3.846], [-5.77, 6.8, -1.923], [-1.923, 6.8, -1.923], [-9.616, 6.8, -1.923], [-1.923, 1.36, -1.923], [-7.693, 5.44, -1.923], [-3.846, 5.44, -1.923], [-11.539, 5.44, -1.923], [0.0, 5.44, -1.923], [-7.693, 4.08, 0.0], [-3.846, 4.08, 0.0], [-7.693, 9.519, 0.0], [0.0, 4.08, 0.0], [-5.77, 8.159, 0.0], [-5.77, 2.72, 0.0], [-9.616, 8.159, 0.0], [-1.923, 2.72, 0.0], [-5.77, 6.8, 1.923], [-1.923, 6.8, 1.923], [-9.616, 6.8, 1.923], [-1.923, 1.36, 1.923], [-7.693, 5.44, 1.923], [-3.846, 5.44, 1.923], [-11.539, 5.44, 1.923], [0.0, 5.44, 1.923], [-7.693, 4.08, 3.846], [-3.846, 4.08, 3.846], [-7.693, 9.519, 3.846], [0.0, 4.08, 3.846], [-5.77, 8.159, 3.846], [-5.77, 2.72, 3.846], [-9.616, 8.159, 3.846], [-1.923, 2.72, 3.846], [-5.756, 6.734, 5.713], [-1.95, 6.813, 5.783], [-9.597, 6.853, 5.809], [-1.926, 1.339, 5.792], [-7.708, 5.448, 5.792], [-3.822, 5.398, 5.76], [-11.51, 5.468, 5.797], [-0.031, 5.448, 5.734], [0.029, 4.139, 7.677], [2.01, 2.866, 7.683], [-3.894, 4.085, 7.712], [-7.748, 4.097, 7.723], [-1.983, 8.163, 7.73], [-5.777, 8.173, 7.513], [-7.583, 9.648, 7.781], [-2.408, 2.237, 7.922], [-4.029, 5.387, 9.463], [0.448, 5.855, 9.252], [-2.093, 6.696, 9.588], [-1.708, 4.145, 9.517], [-9.546, 7.171, 9.743], [-10.943, 5.402, 9.682], [-8.508, 4.952, 9.841], [-0.807, 1.71, 9.809], [-5.447, 7.196, 9.605], [-5.8, 5.11, 10.734], [-7.432, 6.862, 10.845], [2.065, 5.315, 10.848], [-7.862, 9.128, 10.741], [-1.976, 8.3, 11.278], [-3.669, 3.436, 10.956], [0.191, 3.875, 11.106], [-3.291, 5.974, 11.57], [-0.457, 6.278, 11.343], [-5.693, 8.835, 11.182], [2.015, 2.754, 11.768], [-1.701, 2.527, 11.758], [-7.549, 4.679, 12.068], [0.246, 1.105, 11.976], [-4.029, 7.933, 12.511], [-1.802, 4.709, 12.706], [-5.368, 4.138, 13.08], [1.341, 5.932, 12.847], [-7.451, 7.844, 13.013], [-5.676, 6.422, 12.808], [-9.317, 5.896, 12.773], [-2.219, 7.059, 13.485], [-3.563, 2.622, 13.24], [3.33, 4.542, 13.179], [0.152, 3.506, 13.362], [-5.735, 9.129, 13.698], [-3.66, 5.063, 14.109], [-9.415, 7.796, 14.22], [-1.058, 1.473, 14.186], [-0.394, 5.804, 14.296], [-7.1, 3.812, 14.389], [-1.712, 3.72, 15.102], [-4.418, 7.228, 15.107], [-10.596, 5.7, 15.026], [-7.573, 6.152, 14.944], [1.652, 4.664, 15.14], [-4.91, 2.797, 15.277], [-7.679, 8.885, 15.548], [-2.3, 6.135, 15.888], [0.36, 2.615, 15.877], [-5.022, 9.582, 15.973], [-5.518, 5.12, 15.865], [0.984, 7.07, 15.899], [2.99, 5.985, 16.69], [-2.96, 8.492, 16.761], [-0.25, 4.975, 16.706], [-9.126, 6.908, 16.666], [-6.194, 7.45, 16.703], [-3.473, 4.079, 16.754], [1.848, 3.832, 17.462], [-4.123, 6.416, 17.508], [-1.469, 2.902, 17.511], [-6.679, 10.188, 17.502], [-7.358, 5.435, 17.484], [-0.858, 7.36, 17.548], [1.169, 6.258, 18.328], [-4.783, 8.847, 18.339], [-2.077, 5.324, 18.339], [0.542, 1.768, 18.313], [-7.801, 8.086, 18.378], [-5.328, 4.351, 18.33], [-0.042, 4.161, 19.122], [-5.914, 6.761, 19.154], [-3.297, 3.22, 19.161], [3.142, 5.091, 19.182], [-9.07, 5.96, 19.14], [-2.702, 7.716, 19.158], [1.928, 2.966, 19.964], [-3.892, 5.619, 19.973], [-1.283, 2.074, 19.985], [-6.443, 9.314, 20.034], [-7.138, 4.674, 19.954], [-0.65, 6.56, 19.956], [1.341, 5.417, 20.811], [-4.496, 8.058, 20.801], [-1.883, 4.502, 20.768], [0.689, 0.894, 20.819], [-7.667, 7.239, 20.818], [-5.124, 3.559, 20.803], [0.151, 3.331, 21.577], [-5.707, 5.972, 21.572], [-3.153, 2.393, 21.598], [-8.269, 9.645, 21.648], [-8.861, 5.148, 21.604], [-2.44, 6.925, 21.568], [-0.446, 5.754, 22.381], [-6.207, 8.518, 22.457], [-3.735, 4.831, 22.429], [-1.126, 1.214, 22.438], [-9.484, 7.588, 22.473], [-6.931, 3.902, 22.413]]}, "structure_relaxed_in_r2scan": {"lattice_angstrom": [[3.846, 5.44, 0.0], [-11.539, 5.44, 0.0], [0.251, 2.122, 40.455]], "species": ["Mo", "Mo", "Mo", "Mo", "Mo", "Mo", "Ni", "Ni", "Ni", "Ni", "Ni", "Ni", "Ni", "Ni", "Ni", "Ni", "Ni", "Ni", "Si", "Si", "Si", "Ni", "Ni", "Si", "Si", "Si", "Si", "Si", "Ni", "Ni", "Ni", "Ni", "Ni", "Ni", "Ni", "Ni", "Ni", "Ni", "Si", "Si", "Si", "Si", "Si", "Si", "Si", "Si", "Ni", "Si", "Si", "Si", "Si", "Si", "Si", "Si", "Si", "Si", "Si", "Si", "Si", "Si", "Si", "Si", "Si", "Si", "Si", "Si", "Si", "Si", "Si", "Si", "Si", "Si", "Si", "Si", "Si", "Si", "Si", "Si", "Si", "Si", "Si", "Si", "Si", "Si", "Si", "Si", "Si", "Si", "Si", "Si", "Si", "Si", "Si", "Si", "Si", "Si", "Si", "Si", "Si", "Si", "Si", "Si", "Si", "Si", "Si", "Si", "Si", "Si", "Si", "Si", "Si", "Si", "Si", "Si", "Si", "Si", "Si", "Si", "Si", "Si", "Si", "Si", "Si", "Si", "Si", "Si", "Si", "Ni", "Si", "Si", "Mo", "Si", "Ni", "Si", "Si", "Si", "Si", "Ni", "Ni", "Si", "Ni", "Si", "Si", "Ni", "Ni", "Ni", "Ni", "Ni", "Ni", "Ni", "Si", "Si", "Si", "Si", "Si", "Ni", "Si", "Ni", "Ni", "Ni", "Ni", "Ni", "Ni", "Ni", "Ni", "Ni", "Ni", "Mo", "Mo", "Mo", "Mo", "Mo", "Mo", "Ni", "Ni", "Ni", "Ni", "Ni", "Ni", "Ni", "Ni", "Ni", "Ni", "Ni", "Ni", "Ni", "Ni", "Ni", "Ni", "Ni", "Ni", "Ni", "Ni", "Ni", "Ni", "Ni", "Ni", "Mo", "Mo", "Mo", "Mo", "Mo", "Mo", "Ni", "Ni", "Ni", "Ni", "Ni", "Ni", "Ni", "Ni", "Ni", "Ni", "Ni", "Ni", "Ni", "Ni", "Ni", "Ni", "Ni", "Ni", "Ni", "Ni", "Ni", "Ni", "Ni", "Ni"], "cartesian_positions_angstrom": [[-1.981, 1.642, -17.408], [-6.972, 9.064, -17.277], [-7.599, 4.61, -17.262], [-4.665, 5.043, -17.338], [-1.44, 6.102, -17.237], [1.235, 2.618, -17.209], [-2.589, 4.001, -16.666], [-8.19, 6.904, -16.418], [0.635, 4.98, -16.489], [0.009, 0.497, -16.371], [-4.886, 7.926, -16.197], [-5.96, 2.989, -16.412], [-9.399, 4.762, -15.496], [-3.615, 2.131, -15.509], [-6.045, 5.692, -15.415], [-0.861, 2.798, -15.293], [2.603, 3.856, -15.366], [-3.406, 6.107, -15.37], [-6.81, 7.871, -14.938], [1.923, 6.165, -14.952], [-7.441, 3.922, -14.72], [-0.336, 5.391, -14.321], [-9.921, 7.04, -14.745], [-2.687, 4.098, -14.511], [-1.76, 7.474, -14.434], [-7.381, 10.556, -14.22], [0.761, 3.428, -13.749], [-4.763, 5.984, -13.52], [-7.296, 6.042, -13.256], [-5.763, 4.06, -12.958], [-3.901, 2.257, -12.866], [-0.135, 1.498, -12.951], [-7.902, 8.444, -13.078], [-9.451, 4.286, -12.907], [-3.805, 7.907, -12.888], [2.059, 5.089, -12.966], [-1.492, 3.603, -12.728], [-2.363, 5.868, -12.944], [-0.088, 5.319, -11.996], [-9.383, 6.604, -12.475], [-5.989, 7.635, -12.009], [-3.672, 4.282, -11.84], [-1.935, 7.705, -11.572], [-7.599, 4.416, -11.629], [-7.635, 10.196, -11.67], [-1.996, 1.674, -11.708], [1.612, 3.054, -11.513], [-5.799, 6.794, -9.745], [-3.869, 5.368, -9.688], [-9.619, 6.98, -9.746], [-0.032, 5.429, -9.572], [-1.962, 6.769, -9.453], [-7.75, 5.491, -9.556], [0.09, 0.072, -9.464], [-1.926, 1.256, -9.436], [-5.751, 8.118, -7.754], [-3.881, 4.085, -7.706], [-5.81, 2.754, -7.621], [-7.73, 4.098, -7.671], [1.952, 2.745, -7.718], [-0.012, 4.029, -7.703], [-7.643, 9.493, -7.659], [-1.956, 2.738, -7.654], [-5.77, 6.798, -5.79], [-1.932, 6.793, -5.748], [-9.612, 6.817, -5.785], [-1.931, 1.349, -5.763], [-7.705, 5.448, -5.756], [-3.857, 5.437, -5.773], [-11.526, 5.443, -5.764], [-0.009, 5.428, -5.791], [-7.693, 4.08, -3.846], [-3.846, 4.08, -3.846], [-7.693, 9.519, -3.846], [0.0, 4.08, -3.846], [-5.77, 8.159, -3.846], [-5.77, 2.72, -3.846], [-9.616, 8.159, -3.846], [-1.923, 2.72, -3.846], [-5.77, 6.8, -1.923], [-1.923, 6.8, -1.923], [-9.616, 6.8, -1.923], [-1.923, 1.36, -1.923], [-7.693, 5.44, -1.923], [-3.846, 5.44, -1.923], [-11.539, 5.44, -1.923], [0.0, 5.44, -1.923], [-7.693, 4.08, 0.0], [-3.846, 4.08, 0.0], [-7.693, 9.519, 0.0], [0.0, 4.08, 0.0], [-5.77, 8.159, 0.0], [-5.77, 2.72, 0.0], [-9.616, 8.159, 0.0], [-1.923, 2.72, 0.0], [-5.77, 6.8, 1.923], [-1.923, 6.8, 1.923], [-9.616, 6.8, 1.923], [-1.923, 1.36, 1.923], [-7.693, 5.44, 1.923], [-3.846, 5.44, 1.923], [-11.539, 5.44, 1.923], [0.0, 5.44, 1.923], [-7.693, 4.08, 3.846], [-3.846, 4.08, 3.846], [-7.693, 9.519, 3.846], [0.0, 4.08, 3.846], [-5.77, 8.159, 3.846], [-5.77, 2.72, 3.846], [-9.616, 8.159, 3.846], [-1.923, 2.72, 3.846], [-5.743, 6.726, 5.699], [-1.933, 6.819, 5.778], [-9.589, 6.853, 5.812], [-1.916, 1.322, 5.781], [-7.698, 5.442, 5.791], [-3.8, 5.396, 5.757], [-11.496, 5.46, 5.788], [-0.028, 5.436, 5.75], [0.026, 4.134, 7.701], [2.003, 2.865, 7.704], [-3.84, 4.044, 7.681], [-7.724, 4.096, 7.736], [-1.965, 8.15, 7.744], [-5.778, 8.189, 7.48], [-7.597, 9.65, 7.776], [-2.374, 2.205, 7.938], [-4.066, 5.382, 9.404], [0.429, 5.834, 9.274], [-2.081, 6.692, 9.615], [-1.734, 4.126, 9.565], [-9.534, 7.17, 9.769], [-10.932, 5.385, 9.66], [-8.477, 4.989, 9.835], [-0.808, 1.674, 9.795], [-5.55, 7.103, 9.52], [-5.708, 5.121, 10.839], [-7.428, 6.899, 10.909], [2.053, 5.284, 10.875], [-7.725, 9.26, 11.022], [-1.954, 8.26, 11.328], [-3.664, 3.448, 10.99], [0.191, 3.772, 11.091], [-3.303, 5.902, 11.536], [-0.48, 6.185, 11.365], [-5.587, 8.748, 11.072], [2.051, 2.757, 11.771], [-1.709, 2.445, 11.746], [-7.528, 4.656, 12.054], [0.267, 1.054, 11.95], [-4.007, 7.907, 12.487], [-1.837, 4.606, 12.694], [-5.449, 4.105, 13.171], [1.352, 5.9, 12.877], [-7.388, 7.841, 13.203], [-5.667, 6.416, 12.785], [-9.24, 6.007, 12.69], [-2.286, 6.939, 13.501], [-3.568, 2.595, 13.245], [3.347, 4.538, 13.246], [0.142, 3.487, 13.355], [-5.686, 9.258, 13.549], [-3.674, 4.963, 14.107], [-9.394, 7.843, 14.242], [-1.025, 1.433, 14.227], [-0.397, 5.765, 14.285], [-7.168, 3.646, 14.425], [-1.714, 3.666, 15.13], [-4.554, 7.07, 15.069], [-10.486, 5.726, 15.06], [-7.731, 5.951, 14.907], [1.662, 4.665, 15.2], [-4.951, 2.664, 15.289], [-7.67, 8.969, 15.657], [-2.372, 6.049, 15.872], [0.392, 2.63, 15.897], [-5.201, 9.27, 15.925], [-5.614, 4.949, 15.818], [1.002, 7.042, 15.906], [3.072, 5.981, 16.711], [-3.072, 8.323, 16.728], [-0.266, 4.976, 16.697], [-9.002, 7.076, 16.725], [-6.403, 7.166, 16.655], [-3.541, 3.994, 16.735], [1.863, 3.923, 17.52], [-4.257, 6.274, 17.472], [-1.474, 2.914, 17.529], [-6.405, 10.494, 17.524], [-7.604, 5.165, 17.4], [-0.915, 7.296, 17.553], [1.177, 6.272, 18.329], [-5.018, 8.572, 18.258], [-2.139, 5.271, 18.32], [0.599, 1.898, 18.344], [-7.596, 8.412, 18.343], [-5.482, 4.209, 18.29], [-0.053, 4.234, 19.139], [-6.116, 6.512, 19.075], [-3.36, 3.193, 19.137], [3.25, 5.256, 19.186], [-8.896, 6.302, 19.177], [-2.852, 7.578, 19.112], [2.039, 3.17, 19.974], [-4.038, 5.516, 19.932], [-1.289, 2.165, 19.985], [-6.205, 9.683, 20.064], [-7.396, 4.42, 19.898], [-0.706, 6.583, 19.952], [1.357, 5.517, 20.779], [-4.766, 7.82, 20.746], [-1.947, 4.543, 20.739], [0.773, 1.117, 20.812], [-7.423, 7.631, 20.866], [-5.266, 3.483, 20.753], [0.144, 3.459, 21.563], [-5.961, 5.763, 21.476], [-3.185, 2.478, 21.567], [-8.162, 9.894, 21.646], [-8.673, 5.547, 21.601], [-2.597, 6.908, 21.501], [-0.489, 5.849, 22.353], [-6.041, 8.892, 22.509], [-3.877, 4.832, 22.371], [-1.104, 1.353, 22.44], [-9.398, 7.848, 22.457], [-7.174, 3.788, 22.372]]}}], "notes_on_the_results": {"notes": ["in all of its cells the two crystals have mixed, so the interface isn't abrupt: the barrier there is that of the mixed layer found, and not of the contact's own crystal and face, and the interface energy includes the heat of that reaction, as far as this thin cell and short search let it go"]}, "run_times": ["structure search with the learned potential PET-MAD, 10 runs (121 to 229 atoms): 962 to 1,899 s each on 16 vCPUs (AMD EPYC).", "r²SCAN relaxation in our DFT code, 2 runs (121 to 227 atoms): 121 to 696 s each on 16 vCPUs (AMD EPYC).", "r²SCAN single point in our DFT code (121 atoms): 486 s on 16 vCPUs (AMD EPYC).", "r²SCAN single point in our DFT code (227 atoms): 416 s on 16 vCPUs (AMD EPYC)."]}